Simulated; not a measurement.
{"formula": "SrScIn", "space_group": "P6_3/mmc", "property": "electric field gradients and quadrupole couplings", "method": {"name": "r²SCAN", "program": "dft", "known_error": "In our tests on 74 crystals, 83 quadrupole couplings of various elements lay typically 10% from the measured ones, and within 25% four times in five, though small ones can be far off."}, "notes": ["The gradients are for atoms at rest. Vzz is the tensor's principal value of largest size. A coupling is the size of eQVzz/h, for the isotope's tabulated quadrupole moment Q (Stone, IAEA, INDC(NDS)-0833, 2021).", "Spin–orbit coupling is left out, which can move the gradients at and beside In. In our tests it moved some heavy elements' by next to nothing, and Bi's in Bi₂Se₃ by over half."], "caution": "Some of these results are doubtful; see the notes after them.", "values": {"sites": {"Sr": {"Vzz_1e21_V_per_m2": -0.6, "asymmetry": 0.0, "isotope": "87Sr", "quadrupole_coupling_size_MHz": 4.46, "highest_NQR_line_MHz": 0.743}, "Sc": {"Vzz_1e21_V_per_m2": 2.95, "asymmetry": 0.0, "isotope": "45Sc", "quadrupole_coupling_size_MHz": 15.7, "highest_NQR_line_MHz": 3.37}, "In": {"Vzz_1e21_V_per_m2": 12.3, "asymmetry": 0.0, "Vzz_axis": "along c", "isotope": "115In", "quadrupole_coupling_size_MHz": 230, "highest_NQR_line_MHz": 38.3}}}, "structure": {"cell": {"a": 5.275, "c": 7.472}, "sites": [["Sr", "2a", 0, 0, 0], ["Sc", "2c", "1/3", "2/3", 0.25], ["In", "2d", "1/3", "2/3", 0.75]], "relaxed_in": "r²SCAN", "starting_structure": "a guess, made by putting other elements into a known structure and scaling its cell"}, "ground_state": {"method": "r²SCAN", "program": "dft", "energy_above_hull_meV_per_atom": 156, "magnetic_order": "none"}, "notes_on_the_results": {"notes": ["By Löwdin's projections, In's p orbital along the axis of Vzz holds 0.87 electrons, and the two across it 1.00 each on average. These counts move charge from anions to cations, so they compare only between sites with like neighbours, and to about 0.03 electron. In our tests an imbalance of under 0.2 electron followed the gradient poorly.", "At Sr and Sc, a coarser mesh of k-points may change the gradient by up to a quarter, or by 0.04 × 10²¹ V/m² where it is small."]}, "run_times": {"this_property": ["r²SCAN single point with electric field gradients (6 atoms, 2,816 k-points): 6 s on 16 vCPUs (AMD EPYC).", "r²SCAN single point with electric field gradients (6 atoms, 1,296 k-points): 11 s on 4 vCPUs (AMD EPYC).", "r²SCAN single point (6 atoms, 700 k-points): 13 s on 4 vCPUs (Intel Xeon).", "Together these used 3.2 vCPU-minutes."]}}